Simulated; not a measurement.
{"formula": "C11H13N5O6", "space_group": "P-1", "property": "refractive index and optical absorption", "method": {"name": "r²SCAN+rVV10 by independent particles, moved to HSE06's gap, without excitons, local fields, phonons or spin–orbit coupling", "program": "dft", "known_error": "In our tests on three crystals of molecules or rare-gas atoms the refractive index was 6 to 9% too high, partly because their relaxed cells are denser than the measured ones."}, "notes": ["Local fields, which are strong in a molecule or a molecular ion, would lower the index most along its bonds, and can halve the birefringence, though they hardly changed a carbonate's.", "The onsets rest on HSE06's gap, which is too narrow in such crystals, and leave out excitons, which lower a real edge and so take back much of that error, or reverse it. In our two tests, that gap lay 0.3 and 0.4 eV above the measured edge of absorption.", "The remaining notes are on the crystal's structure and ground state.", "In a crystal of molecules, the gap in r²SCAN+rVV10 was typically 35 to 45% narrower than by G₀W₀ in our tests."], "caution": "Some of these results are doubtful; see the notes after them.", "values": {"refractive_index_at_long_wavelengths": 1.74, "electronic_permittivity": 3.02, "refractive_index_at_589_nm": 1.79, "refractive_index_at_589_nm_by_polarisation": {"at 33° from b": 1.63, "at 15° from a": 1.79, "at 25° from c": 1.93}, "birefringence_at_long_wavelengths": 0.261, "birefringence_at_589_nm": 0.302, "abbe_number": 19, "onset_of_direct_absorption_at_1_per_μm_eV": 3.18, "onset_above_band_gap_eV": 0.02, "onset_of_direct_absorption_at_10_per_μm_eV": 4.2, "direct_absorption_at_589_nm_per_μm": 0, "efficiency_of_an_ideal_solar_cell_0.5_μm_thick_by_direct_absorption_percent": 2.4}, "structure": {"cell": {"a": 5.507, "b": 6.65, "c": 19.786, "alpha": 85.15, "beta": 97.4, "gamma": 113.87}, "sites": [["C", "2i", 0.0375, 0.3915, 0.182], ["C", "2i", 0.1263, 0.3752, 0.0698], ["C", "2i", 0.0329, 0.9809, 0.6904], ["C", "2i", 0.141, 0.9593, 0.3545], ["C", "2i", 0.124, 0.8282, 0.6703], ["C", "2i", 0.1339, 0.1964, 0.4372], ["C", "2i", 0.1328, 0.7727, 0.9465], ["C", "2i", 0.2278, 0.049, 0.4192], ["C", "2i", 0.223, 0.7584, 0.831], ["C", "2i", 0.3083, 0.8388, 0.8968], ["C", "2i", 0.409, 0.8402, 0.7757], ["H", "2i", 0.1074, 0.6342, 0.5938], ["H", "2i", 0.1226, 0.4647, 0.231], ["H", "2i", 0.1027, 0.0537, 0.7398], ["H", "2i", 0.2122, 0.8404, 0.3404], ["H", "2i", 0.2765, 0.4335, 0.0346], ["H", "2i", 0.1892, 0.2753, 0.4858], ["H", "2i", 0.1901, 0.8357, 0.9974], ["H", "2i", 0.3527, 0.6452, 0.6911], ["H", "2i", 0.4004, 0.5656, 0.1448], ["H", "2i", 0.3638, 0.002, 0.4545], ["H", "2i", 0.4189, 0.202, 0.2102], ["H", "2i", 0.4896, 1.0205, 0.7736], ["H", "2i", 0.4875, 0.0437, 0.0922], ["O", "2i", 0.0862, 0.8746, 0.1314], ["O", "2i", 0.2933, 0.2794, 0.826], ["O", "2i", 0.2761, 0.3005, 0.9341], ["O", "2i", 0.2435, 0.4548, 0.5777], ["O", "2i", 0.4982, 0.5345, 0.3281], ["O", "2i", 0.5071, 0.7289, 0.4119], ["N", "2i", 0.0373, 0.7468, 0.6072], ["N", "2i", 0.2016, 0.4532, 0.1326], ["N", "2i", 0.1582, 0.2344, 0.8769], ["N", "2i", 0.2892, 0.7536, 0.7098], ["N", "2i", 0.4142, 0.3963, 0.6125]], "relaxed_in": "r²SCAN+rVV10", "starting_structure": "a measured one from the Crystallography Open Database"}, "ground_state": {"method": "r²SCAN+rVV10", "program": "dft", "energy_above_hull_meV_per_atom": 411, "magnetic_order": "none"}, "notes_on_the_results": {"notes": ["Every transition is moved up by 0.81 eV, which makes the least direct gap 3.16 eV, as in HSE06. That is also its band gap.", "The transition across r²SCAN+rVV10's least direct gap, at Γ, is weak: its Kane energy 2|p|²/m is 0.10 eV, as a mean over polarisations. The first transition at that point whose mean Kane energy is 1 eV or more lies 2.55 eV higher.", "Some polarisation reaches 1 per μm at 3.16 eV, but from 3.80 to 4.08 eV none does, and only at 4.58 eV do they all. The first polarisation lies nearly perpendicular to the ab plane and the last at 38° from b, 61° apart. In between, the strongest absorption falls back to 0.22 per μm, at 3.84 eV.", "Up to 10 eV, the mean ε₂, smoothed by 0.1 eV, has 6 peaks, of which the lowest in energy and the most prominent are 0.28 at 3.4 eV, 1.8 at 5.0 eV, 3.7 at 5.6 eV and 6.2 at 6.5 eV.", "Sunlight (AM1.5G) offers 1.2 mA/cm² above the band gap of 3.16 eV, of which a film 500 nm thick on a mirror, with no reflection at its front, absorbs 0.9. With only the radiative loss of a perfect absorber with that gap, a film's efficiency would be 2.4%.", "A weaker band lies below the main absorption, and the onset at 1 per μm may be either's.", "The remaining notes are on the crystal's structure and ground state.", "The crystal's relaxation moved far from the starting structure.", "Its volume ends 6% smaller and its cell's b ends 7% shorter than in the measured structure from which it began. The calculation leaves out thermal and zero-point expansion."]}, "run_times": {"this_property": ["HSE06 single point with band energies (70 atoms, 16 k-points, bands at 4 k-points): 44 s on 32 vCPUs (Intel Xeon).", "r²SCAN+rVV10 single point with independent-particle optics (70 atoms, 30 k-points, 281 bands, k·p interpolation between the k-points): 57 s on 16 vCPUs (AMD EPYC).", "r²SCAN+rVV10 single point with independent-particle optics (70 atoms, 30 k-points, 1 k-point for the optics, 90 empty bands): 33 s on 16 vCPUs (AMD EPYC).", "Together these used 47 vCPU-minutes."]}}